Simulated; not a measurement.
{"formula": "Nb3Fe3N", "space_group": "Fd-3m", "property": "vacancy", "of": {"defect": "Nb vacancy", "charge": 0}, "method": {"name": "r²SCAN supercell, relaxed in a fixed cell", "program": "dft", "known_error": "In 25 pure metals the vacancy's energy was 0.3 eV from the measured one on average and up to 1.1 eV off; no alloy or metallic compound was checked, and of magnetic compounds only two oxides, whose O vacancies were 0.3 and 0.9 eV too high."}, "notes": ["It is in a ferromagnetic supercell of 56 atoms that repeats every 8.1 Å.", "In the compound the chemical potential of Nb is at most its element's, and wherever it is lower, the vacancy costs less by as much.", "The remaining notes are on the crystal's structure and ground state.", "r²SCAN can give a metal moments that are too large, or that the real one lacks, and can choose the wrong order."], "structure": {"origin_choice": 2, "cell": {"a": 11.442}, "sites": [["Nb", "48f", 0.4348, 0.125, 0.125], ["Fe", "16c", 0, 0, 0], ["Fe", "32e", 0.2048, 0.2048, 0.2048], ["N", "16d", 0.5, 0.5, 0.5]], "relaxed_in": "r²SCAN", "starting_structure": "a calculated one from the Materials Project"}, "values": {"formation_energy_with_its_atom_put_in_its_element_eV": 3.26, "the_same_with_no_atom_moved_eV": 3.59, "element_as": "bcc Nb (space group Im-3m)", "change_of_net_moment_muB": -3.7}, "ground_state": {"method": "r²SCAN", "program": "dft", "energy_above_hull_meV_per_atom": 0, "magnetic_order": "ferromagnetic"}, "notes_on_the_results": {"notes": ["Relaxing moves the nearest atoms: 2 N by 0.03 Å outwards.", "A learned potential (PET-OMat) gave DFT its first guess, and found no other low minimum by pushing the atoms around this vacancy."]}, "run_times": {"this_property": ["The learned potential PET-OMat, relaxations of a supercell with a vacancy (55 atoms, 1 defect position): 23 s on 16 vCPUs (AMD EPYC).", "r²SCAN relaxation in a fixed cell, 2 runs (25 k-points, spin-polarised, 5 steps): 2.1 min (55 atoms) and 3.0 min (56 atoms) on 16 vCPUs (Intel Xeon).", "r²SCAN single point, 3 runs (spin-polarised): from 51 s (55 atoms, 25 k-points) to 4.2 min (55 atoms, 196 k-points) on 16 vCPUs, summing to 8.9 min.", "r²SCAN single point (28 atoms, 50 k-points, spin-polarised): 50 s on 4 vCPUs (Intel Xeon).", "Together these used 3.9 vCPU-hours.", "Its runs, timed or not, include those on the perfect crystal, but not any shared ones behind its element's energy."]}}